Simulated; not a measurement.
{"formula": "Zn(NH3)CO3", "space_group": "Pna2_1", "property": "lattice thermal conductivity", "of": {"temperature_K": 300}, "method": {"name": "the phonons' Boltzmann equation with three-phonon, four-phonon and isotope scattering, and wave-like tunnelling between branches, on forces from r²SCAN+rVV10", "program": "The DFT code, phono3py 4.13 and FourPhonon 1.3, with our own scripts for the force constants", "known_error": "In our tests near 300 K, some in PBEsol, crystals that were too anharmonic for this method or had imaginary modes came out at 0.3 to 4 times the measured value."}, "notes": ["The crystal is taken as perfectly ordered, and any mixing of its elements on one kind of site, as in a solid solution, would usually lower the conductivity, and greatly if their masses differ widely.", "An element's sites are numbered in the order in which the structure lists them.", "Wavevectors q are in the reciprocal axes of the conventional cell.", "The remaining notes are on the crystal's structure and ground state.", "The gap in r²SCAN+rVV10 is typically 20 to 30% too narrow, by our tests."], "caution": "Some of these results are doubtful; see the notes after them.", "structure": {"cell": {"a": 9.197, "b": 7.544, "c": 5.256}, "sites": [["Zn", "4a", 0.1426, 0.1825, 0], ["C", "4a", 0.122, 0.8616, 0.2578], ["O", "4a", 0.0148, 0.1065, 0.7241], ["O", "4a", 0.1606, 0.7188, 0.3731], ["O", "4a", 0.218, 0.9687, 0.1745], ["N", "4a", 0.0607, 0.3455, 0.2605], ["H", "4a", 0.0446, 0.6304, 0.7112], ["H", "4a", 0.0612, 0.2818, 0.4321], ["H", "4a", 0.11, 0.4654, 0.2861]], "relaxed_in": "r²SCAN+rVV10", "starting_structure": "a calculated one from the Materials Project"}, "values": {"conductivity_W_per_m_K": null}, "ground_state": {"method": "r²SCAN+rVV10", "program": "dft", "energy_above_hull_meV_per_atom": 3, "magnetic_order": "none"}, "notes_on_the_results": {"notes": ["The conductivity isn't settled, since the calculation gives its phonons a mean width of 37.0% of their frequencies, counting none as over 100%, which is too wide for the method, whose limit is 8%. That width may be the method's error, since the crystal has stiff bonds, with phonons up to 3497 cm⁻¹, and where such bonds swing, as in a molecular ion, this method can overstate four-phonon scattering. Without four-phonon scattering, whose calculated rates are unsure once they are so high, the mean width would be 4.3%. The fitted force constants give no imaginary phonon.", "The solution itself came to 1.55 W/(m K), as a mean over directions. That and the figures below may be far off, and count as no values. In our tests, crystals that were too anharmonic mostly came out at 0.4 to 0.9 times their measured conductivities, but CuI at 4 times. The force constants were fitted to the forces in 70 randomly displaced supercells, with Born charges found by perturbation theory with r²SCAN.", "By direction, the solution came to 1.89 W/(m K) along a, 1.53 along b and 1.23 along c.", "The heat capacity is 2.10 MJ/(m³ K). In displacements as large as classical thermal motion's, the cubic forces are 15% of the harmonic ones. The strongest bonds set that figure, which says little of a loosely held atom. Over all the modes, most of which carry little heat, the phonons' widths are on average 37.0% of their frequencies, and would be 4.3% without four-phonon scattering. Four-phonon collisions make 61% of the scattering of those that carry the heat.", "Half of the heat is carried by phonons below 27 cm⁻¹, and nine tenths below 89, in a spectrum that reaches 3497 and whose widest gap runs from 1667 to 3366. Half is carried by free paths of over 6.7 nm, in modes that hold 0.31% of the heat capacity. Half is carried by phonons that are faster than 1.8 km/s, and half by those that live longer than 2.9 ps. These medians follow whichever modes still carry the heat, so more scattering can raise them.", "By frequency, in steps of 20 cm⁻¹ from zero, the shares of the heat are 21, 50, 9, 7, 4, 3 and 1%, with 4% above 140. By branch, counted from the lowest at each wavevector, the first 6 carry 29, 40, 7, 2, 2 and 4%, and the other 102 together 16%.", "These are the 8 modes with the largest shares of the heat on this mesh of 175 wavevectors, each with its number of equivalent wavevectors, its frequency, speed and lifetime, and their joint share: branch 2 at q = (0, 0, 1/7), ×2, 23 cm⁻¹, 2.5 km/s, 12 ps, 9.6%; branch 2 at q = (1/5, 0, 0), ×2, 17 cm⁻¹, 2.1 km/s, 17 ps, 7.7%; branch 2 at q = (1/5, 0, 1/7), ×4, 26 cm⁻¹, 2.2 km/s, 6.0 ps, 6.0%; branch 1 at q = (1/5, 0, 0), ×2, 14 cm⁻¹, 1.8 km/s, 17 ps, 5.6%; branch 2 at q = (1/5, 1/5, 0), ×4, 27 cm⁻¹, 2.3 km/s, 3.9 ps, 4.2%; branch 1 at q = (0, 1/5, 0), ×2, 14 cm⁻¹, 1.7 km/s, 9.5 ps, 3.8%; branch 3 at q = (1/5, 0, 0), ×2, 28 cm⁻¹, 3.5 km/s, 3.0 ps, 3.7%; branch 1 at q = (0, 0, 1/7), ×2, 19 cm⁻¹, 2.1 km/s, 5.6 ps, 3.2%. The modes nearest Γ also stand for the longer waves that the mesh misses, so their shares, and those of the lowest frequencies, depend on the mesh. The four-phonon rates are sampled at random, so the lifetime and share of a mode that is scattered mostly that way can be far off.", "It would be 38% higher without four-phonon scattering, the same with one isotope of each element, and the same by relaxation times. Tunnelling between modes gives 87% of it, or 1.4 W/(m K), which is left out of the shares of the heat above. Our own correction for the longest sound waves, which phono3py's mesh samples poorly, gives 3% of the conductivity. In grains of 100 nm, whose walls scatter every phonon, it is 1.53 W/(m K), or 99% as much. That includes 1.4 W/(m K) of tunnelling, which was calculated again with the walls' scattering added to the modes' widths. Of the heat in those grains, tunnelling aside, half is carried below 28 cm⁻¹ and nine tenths below 94, and the lowest three branches carry 73%. With tunnelling, the conductivity within such a grain is 1.86 W/(m K) along a, 1.52 along b and 1.20 along c. Tunnelling isn't calculated again for the mean values without four-phonon scattering and with one isotope of each element, but is held at 1.4 W/(m K).", "By the fitted force constants, the lowest optical mode at Γ is 44 cm⁻¹, with 52% of its kinetic energy on Zn, 29% on O (16% on O2) and 14% on N; and the lowest mode of the waves that double the cell, at q = (1/2, 0, 0), is 30 cm⁻¹, with 50% of its kinetic energy on Zn and 33% on O (12% on O1 and 11% on O3). Under 40 cm⁻¹ the fit can be off by tens of cm⁻¹, and can hide a weak instability. A mode can be low because its atoms are heavy, so these shares needn't show which atom is held most loosely.", "At 300 K its phonons are strongly damped. Heat then also shifts their frequencies, which is left out, and can change the value by a third or more. The widths and the four-phonon share may be too high, and the conductivity too low, since the crystal has stiff bonds, with phonons up to 3497 cm⁻¹, and where such bonds swing, as in a molecular ion, this method can overstate four-phonon scattering. Hydrogen's zero-point motion is large, and its effect on the force constants is left out. In our test, r²SCAN gave LiH 1.5 times its measured conductivity, and NaH 3 times a pressed pellet's.", "A separate calculation of its harmonic spectrum, by frozen waves, found no imaginary mode at its own wavevectors."]}, "run_times": {"this_property": ["Drawing of randomly displaced supercells: 7 s on 4 vCPUs (AMD EPYC).", "r²SCAN+rVV10 single point, 74 runs: from 5 s (108 atoms, 4 k-points) to 27 s (180 atoms, 6 k-points) on 16 vCPUs, summing to 16 min.", "r²SCAN DFPT permittivity and Born charges with their ground state (36 atoms, 45 k-points, further k-points of its own for the field's response): 20 s on 16 vCPUs (AMD EPYC).", "phono3py and FourPhonon, phonon Boltzmann transport with three-phonon scattering and randomly sampled four-phonon processes, after a fit of force constants to given forces (36 atoms, 175 three-phonon q-points): 11 min on 16 vCPUs (AMD EPYC).", "Together these used 7.5 vCPU-hours."]}}